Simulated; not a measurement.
{"material": "amorphous Al₉₃Ti₇ oxide", "family": "amorphous high-κ oxides", "design": {"base": "Al", "second": "Ti", "second_percent": 7, "third": null, "third_percent": 0, "fourth": null, "fourth_percent": 0, "nitrogen": 0}, "nominal_atomic_percent": {"Al": 36.69, "O": 60.55, "Ti": 2.76}, "method": "One cell of this glass, which learned potentials quenched from the melt and DFT then relaxed. One cell's values scatter about the glass's. Springs kept the hot anions from pairing. So fast a quench leaves more disorder than a real glass has, and the composition may really crystallise or unmix. VASP then calculated the cells in r²SCAN+rVV10 at one k-point, without spin. A cell counts as relaxed if no force is over 0.15 eV/Å. A learned potential proposes how the ions follow a strain or a field, and directions in which it slides are pinned. That can leave one cell's modulus a fifth too high. The moduli are Voigt's averages, an upper bound. Neighbours are counted within 1.32 times the cation's usual distance to its three nearest anions, and their means are over the cations. The mean bond length averages each kind of bond's median. The formation energy is from the elements' crystals and molecules, whose runs had their own cutoff and k-meshes, with no correction. The electrons' responses are plain r²SCAN's. The spectrum is of independent electrons on a finer mesh, with the empty bands raised by HSE06's shift. Tauc's line is fitted where α is 30,000 to 100,000 per cm, and no gap is given where it ends well below the cells' lowest transitions. The index is at 633 nm, from ε∞ in a finite field, with that spectrum's dispersion.", "check_against_measurements": {"summary": "Against measurements on dense films and bulk glasses of oxides and oxynitrides, this method's mean error, and its root-mean-square error in a change, were: density 1% low and 5% (45 cases); Young's modulus 18% low and 21% (29 cases); index 1% high and 3% (34 cases); dielectric constant κ 3% low and 37% (76 cases); Tauc gap 13% low and 23% (31 cases, and 1 with no value). Over amorphous materials of all sorts, they were 1% high and 2% for 50 bond lengths, and 1% high and 13% for 53 coordination numbers. No formation energy or thermal conductivity was compared.", "properties": {"density": {"bar": "met", "least_change_taken_as_resolved": "12%"}, "Young's modulus": {"bar": "missed, with an error in a change of 21% (23% among films), against a bar of 11% and 64% for predicting no change", "least_change_taken_as_resolved": "26%"}, "refractive index": {"bar": "missed, with an error in a change of 4.1% among films, against a bar of 3.5% and 19% for predicting no change", "least_change_taken_as_resolved": "7%"}, "dielectric constant κ": {"bar": "missed, with an error in a change of 37% (45% among films), against a bar of 15% and 90% for predicting no change", "least_change_taken_as_resolved": "57%"}, "Tauc gap": {"bar": "missed, with an error in a change of 23%, against a bar of 9% and 39% for predicting no change", "least_change_taken_as_resolved": "26%"}, "mean bond length": {"bar": "missed, with an error in a change of 2.7% among films, against a bar of 2% and 22% for predicting no change", "least_change_taken_as_resolved": "4%"}, "mean coordination number": {"bar": "missed, with an error in a change of 13% (15% among films), against a bar of 10% and 69% for predicting no change", "least_change_taken_as_resolved": "17%"}}}, "atoms_in_the_cell": {"Al": 36, "O": 60, "Ti": 3}, "density_g_per_cm3": 3.205, "youngs_modulus_gpa": 155.364, "mean_coordination": 4.564, "mean_bond_length_angstrom": 1.818, "formation_energy_ev_per_atom": -3.237, "static_dielectric_constant": 9.345, "refractive_index": 1.73, "tauc_gap_ev": 4.71, "bulk_modulus_gpa": 127.04, "shear_modulus_gpa": 59.932, "electronic_dielectric_constant": 2.934, "hse06_gap_between_levels_at_gamma_ev": 4.727, "failures": [], "structure_from_the_learned_potential": {"cubic_cell_side_angstrom": 10.26, "positions_angstrom": {"Al": [[7.988, 1.832, 5.16], [0.739, 8.643, 1.653], [6.023, 7.435, 10.03], [3.204, 0.097, 1.006], [4.117, 1.988, 8.699], [4.075, 4.784, 8.829], [2.192, 2.966, 5.074], [8.146, 5.326, 1.626], [4.075, 5.734, 1.653], [8.357, 9.61, 2.94], [0.471, 8.731, 7.958], [6.134, 7.433, 2.834], [4.83, 1.799, 4.884], [1.495, 5.688, 0.818], [2.844, 2.82, 0.761], [10.174, 3.467, 3.438], [6.677, 2.517, 7.62], [2.886, 7.801, 9.617], [4.726, 9.655, 8.04], [2.027, 0.727, 6.674], [10.108, 3.463, 0.367], [9.268, 6.188, 9.419], [8.85, 4.525, 6.055], [5.44, 3.631, 2.45], [2.829, 7.934, 6.391], [7.061, 0.584, 9.735], [5.673, 8.775, 5.385], [8.561, 8.659, 10.234], [9.105, 6.591, 3.793], [1.842, 5.948, 3.986], [1.899, 0.814, 3.432], [8.339, 7.508, 6.505], [6.698, 5.415, 7.765], [7.861, 2.168, 2.052], [5.654, 0.263, 2.74], [0.397, 8.676, 4.82]], "O": [[5.659, 5.648, 6.367], [3.47, 0.653, 7.687], [0.23, 2.706, 9.088], [5.306, 7.395, 4.356], [1.364, 4.32, 4.275], [6.835, 9.027, 9.913], [5.777, 0.784, 8.421], [6.733, 9.076, 2.658], [9.837, 7.934, 9.223], [2.966, 6.547, 5.255], [5.303, 2.069, 3.163], [8.986, 8.547, 4.133], [4.193, 9.776, 2.227], [5.446, 0.069, 4.593], [7.867, 6.892, 0.281], [4.482, 8.47, 9.344], [5.291, 6.977, 1.344], [3.961, 3.603, 5.093], [2.9, 5.179, 7.57], [7.111, 3.796, 1.985], [4.218, 3.951, 1.212], [2.932, 3.347, 9.262], [3.907, 1.372, 0.057], [0.734, 0.213, 7.861], [1.416, 3.912, 1.135], [8.821, 0.035, 9.409], [0.559, 7.022, 4.217], [6.813, 1.038, 1.211], [4.405, 8.642, 6.633], [8.136, 6.436, 7.959], [1.774, 2.53, 6.74], [9.536, 2.584, 1.825], [0.711, 5.41, 9.369], [7.605, 4.013, 7.203], [7.733, 2.134, 9.015], [5.181, 3.357, 8.227], [8.775, 1.359, 6.633], [5.578, 5.874, 9.075], [0.819, 2.009, 4.092], [0.433, 6.994, 1.258], [2.096, 7.945, 8.036], [9.324, 9.288, 1.49], [2.244, 1.406, 1.807], [9.926, 8.266, 6.489], [5.045, 5.162, 3.223], [3.028, 1.262, 4.848], [8.05, 1.047, 3.533], [0.127, 4.674, 6.842], [9.54, 5.074, 2.813], [1.848, 9.312, 5.757], [8.85, 4.669, 0.129], [8.477, 6.114, 5.383], [1.138, 9.478, 3.22], [3.138, 6.12, 10.242], [7.606, 6.527, 2.826], [6.338, 2.13, 5.859], [8.808, 3.351, 4.712], [2.11, 9.019, 0.477], [2.547, 6.034, 2.404], [7.043, 8.608, 6.399]], "Ti": [[4.57, 5.491, 5.051], [1.397, 4.185, 7.955], [9.445, 1.367, 8.312]]}}, "structure_relaxed_by_dft": {"cubic_cell_side_angstrom": 10.244, "positions_angstrom": {"Al": [[7.97, 1.83, 5.151], [0.73, 8.628, 1.649], [6.014, 7.432, 10.016], [3.192, 0.095, 1.003], [4.114, 1.992, 8.684], [4.063, 4.787, 8.824], [2.194, 2.963, 5.068], [8.136, 5.312, 1.629], [4.069, 5.733, 1.643], [8.343, 9.596, 2.936], [0.471, 8.718, 7.949], [6.125, 7.418, 2.829], [4.823, 1.791, 4.881], [1.486, 5.681, 0.813], [2.834, 2.811, 0.756], [10.156, 3.454, 3.438], [6.669, 2.506, 7.616], [2.877, 7.791, 9.596], [4.736, 9.642, 8.026], [2.026, 0.726, 6.666], [10.087, 3.445, 0.369], [9.256, 6.178, 9.407], [8.829, 4.525, 6.043], [5.426, 3.625, 2.442], [2.824, 7.917, 6.374], [7.063, 0.589, 9.717], [5.667, 8.763, 5.385], [8.547, 8.643, 10.217], [9.094, 6.584, 3.784], [1.84, 5.936, 3.971], [1.893, 0.803, 3.437], [8.319, 7.495, 6.506], [6.685, 5.392, 7.767], [7.84, 2.161, 2.051], [5.638, 0.257, 2.733], [0.389, 8.661, 4.817]], "O": [[5.653, 5.644, 6.371], [3.477, 0.656, 7.668], [0.24, 2.706, 9.073], [5.311, 7.38, 4.359], [1.376, 4.303, 4.251], [6.826, 9.02, 9.877], [5.782, 0.798, 8.403], [6.721, 9.062, 2.651], [9.818, 7.92, 9.204], [2.971, 6.534, 5.238], [5.298, 2.061, 3.157], [8.967, 8.529, 4.127], [4.176, 9.75, 2.226], [5.439, 0.065, 4.588], [7.85, 6.886, 0.277], [4.474, 8.458, 9.33], [5.279, 6.976, 1.34], [3.965, 3.595, 5.081], [2.896, 5.171, 7.55], [7.099, 3.79, 1.985], [4.204, 3.949, 1.205], [2.924, 3.345, 9.243], [3.896, 1.367, 0.053], [0.744, 0.211, 7.859], [1.41, 3.904, 1.126], [8.822, 0.037, 9.395], [0.558, 7.005, 4.227], [6.799, 1.032, 1.206], [4.395, 8.629, 6.624], [8.129, 6.409, 7.945], [1.771, 2.527, 6.734], [9.516, 2.573, 1.824], [0.712, 5.411, 9.349], [7.596, 4.001, 7.193], [7.743, 2.139, 9.004], [5.182, 3.364, 8.23], [8.776, 1.348, 6.611], [5.569, 5.869, 9.069], [0.803, 1.991, 4.1], [0.419, 6.979, 1.262], [2.088, 7.924, 8.015], [9.303, 9.275, 1.488], [2.242, 1.409, 1.814], [9.901, 8.26, 6.484], [5.039, 5.163, 3.206], [3.025, 1.263, 4.838], [8.031, 1.044, 3.53], [0.127, 4.672, 6.814], [9.528, 5.057, 2.817], [1.842, 9.303, 5.746], [8.843, 4.664, 0.131], [8.455, 6.112, 5.374], [1.128, 9.457, 3.215], [3.131, 6.109, 10.216], [7.599, 6.519, 2.817], [6.327, 2.125, 5.857], [8.786, 3.348, 4.706], [2.095, 9.006, 0.469], [2.54, 6.028, 2.391], [7.022, 8.601, 6.425]], "Ti": [[4.575, 5.487, 5.042], [1.392, 4.184, 7.94], [9.442, 1.368, 8.293]]}}, "run_times": ["melt and quench on the learned potential PET-MAD-S 1.6 (with VASP's single points, to correct its pressure), 6 runs (99 to 101 atoms): 6,086 to 7,082 s each on 4 vCPUs (AMD EPYC, Intel Xeon).", "r²SCAN+rVV10 relaxation in VASP, 6 runs (99 to 101 atoms): 290 to 433 s each on 16 vCPUs (AMD EPYC, Intel Xeon).", "r²SCAN response to a field in VASP, 4 runs (99 to 101 atoms): 548 to 1,155 s each on 16 vCPUs (AMD EPYC, Intel Xeon).", "r²SCAN+rVV10 force constants in VASP, 4 runs (99 to 101 atoms): 338 to 1,841 s each on 16 vCPUs (AMD EPYC, Intel Xeon).", "r²SCAN+rVV10 elastic constants in VASP, 6 runs (99 to 101 atoms): 629 to 1,058 s each on 16 vCPUs (AMD EPYC, Intel Xeon).", "HSE06 levels in VASP, 4 runs (99 to 101 atoms): 88 to 131 s each on 16 vCPUs (AMD EPYC, Intel Xeon).", "r²SCAN optical spectrum in VASP, 4 runs (99 to 101 atoms): 321 to 488 s each on 16 vCPUs (AMD EPYC, Intel Xeon)."]}